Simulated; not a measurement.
{"formula": "C12H9FOS2", "space_group": "P2_1", "property": "effective masses", "method": {"name": "r²SCAN+rVV10 without spin–orbit coupling or phonons, as the bare bands' conductivity masses, averaged over each edge's carriers at 300 K", "program": "The DFT code and BoltzTraP2 26.3.1"}, "notes": ["A carrier's mass is the harmonic mean over directions.", "The distance to the next band is the least at one k-point, among the states within 0.1 eV of the edge.", "A density-of-states mass gives the effective density of states at 300 K, and can lie under the conductivity mass where a band isn't parabolic.", "Coordinates of k are in the reciprocal axes of the conventional cell.", "The remaining notes are on the crystal's structure and ground state.", "In a crystal of molecules, the gap in r²SCAN+rVV10 was typically 35 to 45% narrower than by G₀W₀ in our tests."], "values": {"electron_mass_mₑ": 5.6, "electron_masses_by_direction_mₑ": {"at 2° from a": 2.3, "along b": 15, "at 2° from the normal to the ab plane": 24}, "electron_density_of_states_mass_mₑ": 6.3, "effective_density_of_conduction_states_at_300_K_per_cm3": 3.9e+20, "conduction_bottom_at": "zone-boundary point k = (0, 0, 0.5)", "distance_to_the_next_conduction_band_eV": 0.0, "hole_mass_mₑ": 11, "hole_masses_by_direction_mₑ": {"along b": 5.9, "at 5° from a": 13, "at 5° from the normal to the ab plane": 30}, "hole_density_of_states_mass_mₑ": 8.5, "effective_density_of_valence_states_at_300_K_per_cm3": 6.2e+20, "valence_top_at": "Γ", "distance_to_the_next_valence_band_eV": 0.0}, "structure": {"cell": {"a": 5.196, "b": 13.505, "c": 7.649, "beta": 96.72}, "sites": [["C", "2a", 0.1073, 0, 0.2013], ["C", "2a", 0.0865, 0.1123, 0.9427], ["C", "2a", 0.0833, 0.6403, 0.9365], ["C", "2a", 0.0707, 0.573, 0.7913], ["C", "2a", 0.2446, 0.728, 0.9671], ["C", "2a", 0.2445, 0.3683, 0.2391], ["C", "2a", 0.3071, 0.7623, 0.6485], ["C", "2a", 0.3356, 0.3596, 0.4158], ["C", "2a", 0.3929, 0.7687, 0.8284], ["C", "2a", 0.3597, 0.0875, 0.6634], ["C", "2a", 0.3821, 0.3229, 0.1171], ["C", "2a", 0.4426, 0.8075, 0.5241], ["H", "2a", 0.1512, 0.9384, 0.2893], ["H", "2a", 0.0696, 0.41, 0.1988], ["H", "2a", 0.1282, 0.7244, 0.6036], ["H", "2a", 0.1964, 0.5765, 0.6885], ["H", "2a", 0.2948, 0.0105, 0.656], ["H", "2a", 0.3164, 0.3288, 0.9777], ["H", "2a", 0.3787, 0.8017, 0.3844], ["H", "2a", 0.381, 0.1137, 0.5311], ["H", "2a", 0.4546, 0.5941, 0.2545], ["O", "2a", 0.256, 0.7715, 0.1104], ["S", "2a", 0.1167, 0.1664, 0.7415], ["S", "2a", 0.2653, 0.0103, 1.0168], ["F", "2a", 0.2031, 0.4052, 0.5341]], "relaxed_in": "r²SCAN+rVV10", "starting_structure": "a measured one from the Crystallography Open Database"}, "ground_state": {"method": "r²SCAN+rVV10", "program": "dft", "energy_above_hull_meV_per_atom": 222, "magnetic_order": "none"}, "notes_on_the_results": {"notes": ["The remaining notes are on the crystal's structure and ground state.", "Its volume ends 7% smaller than in the measured structure from which it began. The calculation leaves out thermal and zero-point expansion."], "on_the_method": {"known_error": "We have no test on crystals of molecules or on bands as narrow as its electrons' and holes', whose masses depend strongly on the functional, and whose real carriers often hop as small polarons."}}, "run_times": {"this_property": ["r²SCAN+rVV10 single point with band energies, 4 runs (50 atoms, 24 k-points): from 12 s (bands at 40 k-points) to 1.9 min (bands at 320 k-points) on 16 vCPUs (AMD EPYC), summing to 4.4 min.", "BoltzTraP2, band interpolation and Boltzmann transport (50 atoms, 4 bands, 154 irreducible k-points): 3 s on 4 vCPUs (AMD EPYC).", "Together these used 70 vCPU-minutes."]}}